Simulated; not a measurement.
{"material": "amorphous Hf₃₃Ta₃₀Al₂₇La₁₀ oxide", "family": "amorphous high-κ oxides", "design": {"base": "Hf", "second": "La", "second_percent": 10, "third": "Ta", "third_percent": 30, "fourth": "Al", "fourth_percent": 27, "nitrogen": 0}, "nominal_atomic_percent": {"Al": 9.11, "Hf": 11.13, "La": 3.37, "O": 66.27, "Ta": 10.12}, "method": "One cell of this glass, which learned potentials quenched from the melt and DFT then relaxed. One cell's values scatter about the glass's. Springs kept the hot anions from pairing. So fast a quench leaves more disorder than a real glass has, and the composition may really crystallise or unmix. VASP then calculated the cells in r²SCAN+rVV10 at one k-point, without spin. A cell counts as relaxed if no force is over 0.15 eV/Å. A learned potential proposes how the ions follow a strain or a field, and directions in which it slides are pinned. That can leave one cell's modulus a fifth too high. The moduli are Voigt's averages, an upper bound. Neighbours are counted within 1.32 times the cation's usual distance to its three nearest anions, and their means are over the cations. The mean bond length averages each kind of bond's median. The formation energy is from the elements' crystals and molecules, whose runs had their own cutoff and k-meshes, with no correction. The electrons' responses are plain r²SCAN's. The spectrum is of independent electrons on a finer mesh, with the empty bands raised by HSE06's shift. Tauc's line is fitted where α is 30,000 to 200,000 per cm, and no gap is given where it ends well below the cells' lowest transitions. The index is at 633 nm, from ε∞ in a finite field, with that spectrum's dispersion.", "check_against_measurements": {"summary": "Against measurements on dense films and bulk glasses of oxides and oxynitrides, this method's mean error, and its root-mean-square error in a change, were: density 1% low and 5% (45 cases); Young's modulus 18% low and 21% (29 cases); index 1% high and 3% (34 cases); dielectric constant κ 3% low and 37% (76 cases); Tauc gap 13% low and 23% (31 cases, and 1 with no value). Over amorphous materials of all sorts, they were 1% high and 2% for 50 bond lengths, and 1% high and 13% for 53 coordination numbers. No formation energy or thermal conductivity was compared.", "properties": {"density": {"bar": "met", "least_change_taken_as_resolved": "12%"}, "Young's modulus": {"bar": "missed, with an error in a change of 21% (23% among films), against a bar of 11% and 64% for predicting no change", "least_change_taken_as_resolved": "26%"}, "refractive index": {"bar": "missed, with an error in a change of 4.1% among films, against a bar of 3.5% and 19% for predicting no change", "least_change_taken_as_resolved": "7%"}, "dielectric constant κ": {"bar": "missed, with an error in a change of 37% (45% among films), against a bar of 15% and 90% for predicting no change", "least_change_taken_as_resolved": "57%"}, "Tauc gap": {"bar": "missed, with an error in a change of 23%, against a bar of 9% and 39% for predicting no change", "least_change_taken_as_resolved": "26%"}, "mean bond length": {"bar": "missed, with an error in a change of 2.7% among films, against a bar of 2% and 22% for predicting no change", "least_change_taken_as_resolved": "4%"}, "mean coordination number": {"bar": "missed, with an error in a change of 13% (15% among films), against a bar of 10% and 69% for predicting no change", "least_change_taken_as_resolved": "17%"}}}, "atoms_in_the_cell": {"Al": 10, "Hf": 11, "La": 4, "O": 68, "Ta": 10}, "density_g_per_cm3": 7.209, "youngs_modulus_gpa": 108.865, "mean_coordination": 5.886, "mean_bond_length_angstrom": 2.065, "formation_energy_ev_per_atom": -3.389, "bulk_modulus_gpa": 102.501, "shear_modulus_gpa": 41.144, "failures": [], "structure_from_the_learned_potential": {"cubic_cell_side_angstrom": 10.967, "positions_angstrom": {"Al": [[4.186, 0.317, 7.03], [0.604, 8.152, 8.967], [1.899, 7.878, 3.304], [8.963, 7.093, 5.211], [3.907, 5.665, 10.959], [3.708, 2.649, 5.484], [1.386, 1.31, 5.413], [1.668, 5.698, 8.877], [2.258, 3.409, 0.241], [9.952, 7.682, 2.91]], "Hf": [[1.008, 9.216, 0.84], [10.751, 4.912, 2.33], [7.183, 5.608, 2.429], [2.572, 0.493, 2.43], [3.469, 8.927, 9.028], [4.163, 8.257, 1.294], [7.086, 9.729, 6.129], [9.248, 7.078, 10.592], [9.651, 5.023, 8.006], [7.09, 4.652, 9.863], [1.956, 2.813, 8.082]], "La": [[10.168, 10.742, 3.642], [7.846, 1.725, 8.075], [1.388, 5.525, 5.589], [4.748, 1.309, 10.58]], "O": [[7.323, 7.318, 5.863], [8.793, 3.629, 9.316], [0.918, 2.62, 9.967], [7.519, 5.896, 0.471], [9.728, 8.53, 4.564], [8.792, 4.218, 2.226], [8.455, 2.064, 3.723], [1.155, 1.07, 7.546], [2.237, 5.145, 10.419], [1.211, 1.291, 3.632], [2.862, 1.788, 0.944], [2.072, 7.805, 5.168], [7.082, 0.381, 9.897], [5.619, 5.818, 3.895], [3.94, 2.994, 3.765], [10.433, 1.804, 5.56], [6.892, 8.969, 8.049], [9.951, 0.67, 9.097], [10.61, 8.536, 10.424], [9.234, 1.898, 0.882], [2.991, 4.835, 7.803], [3.773, 7.394, 10.397], [5.995, 0.312, 6.731], [0.635, 4.411, 7.917], [2.795, 5.495, 3.665], [3.384, 2.967, 9.575], [4.895, 4.065, 5.988], [6.75, 0.84, 1.948], [0.538, 0.302, 0.803], [3.07, 9.998, 0.992], [7.994, 8.605, 10.858], [6.453, 5.022, 7.626], [4.639, 6.799, 6.144], [3.69, 4.191, 1.149], [10.706, 4.223, 4.265], [10.145, 9.1, 1.936], [3.747, 9.393, 6.924], [8.312, 6.175, 9.026], [8.928, 3.452, 6.809], [2.064, 7.343, 8.266], [9.937, 6.089, 6.276], [5.067, 5.101, 9.722], [6.007, 8.966, 2.024], [0.443, 6.703, 3.417], [0.857, 3.717, 1.354], [10.065, 6.491, 1.312], [1.421, 9.656, 2.959], [3.224, 0.837, 5.549], [5.491, 9.358, 4.858], [3.953, 2.272, 7.31], [4.419, 0.25, 3.133], [5.122, 9.366, 10.467], [7.661, 10.413, 4.242], [6.009, 2.809, 8.88], [4.922, 6.254, 1.494], [10.863, 6.396, 9.203], [10.699, 9.039, 7.749], [8.569, 6.649, 3.463], [8.792, 10.814, 6.712], [6.877, 3.103, 0.247], [1.968, 3.061, 5.876], [2.096, 7.614, 1.495], [0.598, 10.547, 5.606], [1.739, 9.424, 9.719], [7.705, 4.63, 4.96], [6.279, 3.788, 2.595], [3.724, 8.215, 3.379], [3.989, 10.961, 8.793]], "Ta": [[3.906, 8.269, 5.359], [4.231, 4.627, 2.923], [6.842, 9.536, 9.802], [7.627, 2.546, 1.866], [4.73, 4.0, 8.048], [10.598, 1.46, 10.67], [10.641, 10.764, 7.198], [9.309, 3.195, 4.958], [6.291, 5.598, 5.757], [6.086, 10.397, 3.144]]}}, "structure_relaxed_by_dft": {"cubic_cell_side_angstrom": 10.941, "positions_angstrom": {"Al": [[4.18, 0.329, 7.015], [0.623, 8.134, 8.964], [1.88, 7.863, 3.279], [8.934, 7.074, 5.174], [3.886, 5.647, 10.939], [3.719, 2.638, 5.442], [1.362, 1.325, 5.424], [1.668, 5.685, 8.832], [2.258, 3.362, 0.158], [9.946, 7.628, 2.874]], "Hf": [[1.001, 9.251, 0.82], [10.701, 4.805, 2.253], [7.117, 5.631, 2.422], [2.573, 0.52, 2.459], [3.476, 8.916, 9.001], [4.141, 8.259, 1.284], [7.082, 9.691, 6.14], [9.235, 7.037, 10.561], [9.639, 4.998, 7.979], [7.087, 4.627, 9.851], [2.005, 2.824, 8.026]], "La": [[10.142, 10.698, 3.641], [7.909, 1.694, 8.12], [1.358, 5.521, 5.557], [4.789, 1.293, 10.591]], "O": [[7.309, 7.348, 5.843], [8.858, 3.62, 9.371], [1.072, 2.566, 9.83], [7.52, 5.865, 0.469], [9.754, 8.478, 4.535], [8.752, 4.212, 2.242], [8.327, 2.078, 3.777], [1.21, 1.094, 7.447], [2.204, 5.115, 10.387], [1.185, 1.323, 3.633], [2.881, 1.803, 0.951], [2.033, 7.79, 5.136], [7.089, 0.349, 9.892], [5.564, 5.837, 3.894], [3.932, 2.933, 3.717], [10.376, 1.847, 5.579], [6.829, 8.913, 8.046], [10.052, 0.789, 9.155], [10.596, 8.504, 10.409], [9.141, 1.848, 0.968], [3.005, 4.838, 7.781], [3.772, 7.368, 10.373], [5.985, 0.294, 6.724], [0.644, 4.406, 7.87], [2.771, 5.435, 3.679], [3.477, 2.975, 9.529], [4.901, 4.067, 5.959], [6.662, 0.832, 1.951], [0.548, 0.372, 0.833], [3.08, 10.009, 0.999], [7.985, 8.553, 10.857], [6.417, 5.077, 7.613], [4.608, 6.807, 6.143], [3.582, 4.205, 1.164], [10.688, 4.184, 4.192], [10.143, 9.058, 1.92], [3.708, 9.398, 6.91], [8.304, 6.144, 8.993], [8.834, 3.475, 6.808], [2.079, 7.333, 8.245], [9.896, 6.035, 6.225], [5.071, 5.085, 9.724], [6.007, 8.9, 2.022], [0.451, 6.636, 3.362], [0.567, 3.436, 1.092], [10.056, 6.41, 1.293], [1.429, 9.659, 2.952], [3.21, 0.834, 5.53], [5.483, 9.308, 4.861], [3.986, 2.265, 7.268], [4.402, 0.199, 3.171], [5.092, 9.352, 10.471], [7.656, 10.372, 4.247], [6.076, 2.831, 8.832], [4.918, 6.214, 1.494], [10.852, 6.382, 9.169], [10.703, 9.019, 7.745], [8.506, 6.685, 3.414], [8.781, 10.755, 6.766], [6.808, 3.085, 0.268], [1.991, 3.08, 5.834], [2.08, 7.623, 1.463], [0.556, 10.542, 5.603], [1.751, 9.413, 9.707], [7.691, 4.694, 4.928], [6.23, 3.806, 2.611], [3.705, 8.183, 3.363], [3.995, 0.004, 8.781]], "Ta": [[3.863, 8.274, 5.347], [4.224, 4.602, 2.915], [6.821, 9.477, 9.802], [7.567, 2.516, 1.896], [4.745, 3.992, 8.031], [10.633, 1.658, 10.772], [10.644, 10.761, 7.245], [9.246, 3.227, 4.948], [6.255, 5.632, 5.748], [6.071, 10.325, 3.162]]}}, "run_times": ["melt and quench on the learned potential PET-MAD-S 1.6 (with VASP's single points, to correct its pressure), 6 runs (98 to 103 atoms): 5,020 to 6,305 s each on 4 vCPUs (AMD EPYC).", "r²SCAN+rVV10 relaxation in VASP, 6 runs (98 to 103 atoms): 268 to 1,763 s each on 16 vCPUs (AMD EPYC, Intel Xeon).", "r²SCAN response to a field in VASP, 4 runs (98 atoms): 2,734 to 3,193 s each on 16 vCPUs (AMD EPYC).", "r²SCAN response to a field in VASP (again, by damped steps, as the Born charges had missed their sum rule) (98 atoms): 1,782 s on 16 vCPUs (Intel Xeon).", "r²SCAN+rVV10 force constants in VASP, 4 runs (98 atoms): 618 to 2,576 s each on 16 vCPUs (AMD EPYC).", "r²SCAN+rVV10 elastic constants in VASP, 6 runs (98 to 103 atoms): 982 to 2,451 s each on 16 vCPUs (AMD EPYC, Intel Xeon).", "HSE06 levels in VASP, 4 runs (98 atoms): 178 to 370 s each on 16 vCPUs (AMD EPYC, Intel Xeon).", "r²SCAN optical spectrum in VASP, 4 runs (98 atoms): 680 to 1,467 s each on 16 vCPUs (AMD EPYC, Intel Xeon)."]}